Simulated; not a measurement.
{"formula": "Y2Cu5Zn12", "space_group": "R-3m", "property": "electric field gradients and quadrupole couplings", "method": {"name": "r²SCAN", "program": "dft", "known_error": "In our tests on 74 crystals, 83 quadrupole couplings of various elements lay typically 10% from the measured ones, and within 25% four times in five, though small ones can be far off."}, "notes": ["The gradients are for atoms at rest. Vzz is the tensor's principal value of largest size. A coupling is the size of eQVzz/h, for the isotope's tabulated quadrupole moment Q (Stone, IAEA, INDC(NDS)-0833, 2021). A site's number counts its element's sites in the structure's order."], "caution": "Some of these results are doubtful; see the notes after them.", "structure": {"cell": {"a": 8.727, "c": 12.762}, "sites": [["Y", "6c", 0, 0, 0.3368], ["Cu", "6c", 0, 0, 0.1005], ["Cu", "9d", 0.5, 0, 0.5], ["Zn", "18f", 0.2899, 0, 0], ["Zn", "18h", 0.1652, 0.8348, 0.1808]], "relaxed_in": "r²SCAN", "starting_structure": "a calculated one from the Alexandria database"}, "values": {"sites": {"Y": {"Vzz_1e21_V_per_m2": -0.27, "asymmetry": 0.0}, "Cu1": {"Vzz_1e21_V_per_m2": 0.96, "asymmetry": 0.0, "Vzz_axis": "along c (towards a neighbouring Cu)", "isotope": "63Cu", "quadrupole_coupling_size_MHz": 5.11, "highest_NQR_line_MHz": 2.55}, "Cu2": {"Vzz_1e21_V_per_m2": 1.12, "asymmetry": 0.44, "Vzz_axis": "at right angles to c", "isotope": "63Cu", "quadrupole_coupling_size_MHz": 5.96, "highest_NQR_line_MHz": 3.08}, "Zn1": {"Vzz_1e21_V_per_m2": -3.55, "asymmetry": 0.62, "isotope": "67Zn", "quadrupole_coupling_size_MHz": 10.5, "highest_NQR_line_MHz": 2.95}, "Zn2": {"Vzz_1e21_V_per_m2": 1.53, "asymmetry": 0.84, "isotope": "67Zn", "quadrupole_coupling_size_MHz": 4.51, "highest_NQR_line_MHz": 1.22}}}, "ground_state": {"method": "r²SCAN", "program": "dft", "energy_above_hull_meV_per_atom": 5, "magnetic_order": "none"}, "notes_on_the_results": {"notes": ["At Cu1, a coarser mesh of k-points changes the gradient by 7%.", "At Cu2, a coarser mesh of k-points changes the gradient by 11%.", "By Löwdin's projections, Cu1's d orbitals hold 9.81 electrons, and dxy + dx²−y² − (dxz + dyz)/2 − dz² is 0.00, with z along the axis of Vzz; Cu2's d orbitals hold 9.80 electrons, and dxy + dx²−y² − (dxz + dyz)/2 − dz² is −0.01, with z along the axis of Vzz. These counts move charge from anions to cations, so they compare only between sites with like neighbours, and to about 0.03 electron. A positive imbalance makes Vzz more positive, but uneven p orbitals, which aren't counted, often outweigh it.", "At Y, Zn1 and Zn2, a coarser mesh of k-points may change the gradient by up to a quarter, or by 0.04 × 10²¹ V/m² where it is small.", "Where the asymmetry is near 1, Vzz's sign and axis say little."]}, "run_times": {"this_property": ["r²SCAN single point with electric field gradients, 2 runs (19 atoms): 13 s (400 k-points) and 32 s (864 k-points) on 16 vCPUs (AMD EPYC).", "r²SCAN single point (19 atoms, 400 k-points): 23 s on 16 vCPUs (AMD EPYC).", "Together these used 18 vCPU-minutes."]}}